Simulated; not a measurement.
{"material": "LaSi₂ on AlGaSb₂(001)", "family": "semiconductors under one contact", "design": {"semiconductor": "AlGaSb2", "face": "(001)", "contact": "LaSi2"}, "name": "LaSi₂ on AlGaSb₂(001)", "semiconductor": "AlGaSb2", "semiconductor_face": "(001)", "contact": "LaSi2", "contact_structure": "ThSi₂ type", "contact_space_group": "I4_1/amd", "spin": "none, so any magnetic order is left out", "terminating_element": null, "segregated_element": null, "method": "Periodic cells of alternating semiconductor and contact, each with two interfaces and its own orientation of the contact, which takes the strain. The learned potential PET-MAD chose each cell's endings and arrangement. Our DFT code then relaxed all but the semiconductor's middle in r²SCAN (PAW, 480 eV). A barrier joins r²SCAN's Fermi level to the bulk's HSE06 band edges through the electrostatic potential in that middle, with spin–orbit coupling in the valence edge. It and the interface energy are means of the cell's two interfaces. The interface energy is against the bulk semiconductor and the strained contact, whose strain energy is the learned potential's, at the chemical potentials given, which are in the middle of any range that is left free, and against the pure element for any added atoms. That with no reservoir has each cell at the potentials that favour it least, of those that the two crystals allow with the difference between the two mixed elements held as given. A relaxation has settled once its forces are under 0.12 eV/Å and the next step promises under 0.03 eV, or once they are under 0.35 eV/Å and two steps have gained under 0.03 eV.", "check_against_measurements": {"summary": "The calculated electron barriers were compared with 84 published values, for cleanly laid metals and a few silicides on 16 semiconductors, and their difference between two semiconductors under one contact was 0.42 eV off (root mean square), or 0.38 eV without two partly finished cases. Diamond, SiC, GaN and ZnO were then set aside, as their barriers had been 0.6 to 1.2 eV off in separate checks of changing the contact, and on the other eleven it was 0.30 eV off, against 0.58 eV for predicting none, with barriers that were 0.16 eV too low on average, and nearly 0.4 eV on ZnS, ZnTe and CdTe. The difference between two contacts on one III–V crystal was worse than predicting none, and so was that between two nitrides or other such compounds on Si or Ge. On Ge, counting a later comparison, six of the seven contacts that were calculated under 0.35 eV measure 0.49 to 0.60. The ordered alloys, InAs, GaSb, AlSb, AlP, BP, BAs, BeTe, CdSe, the polar faces of CdS, compound contacts on any of these but Si and Ge, hole barriers, interface energies and the effect of changing the face are unchecked.", "properties": {"electron barrier": {"bar": "missed, with an error in a change of 0.42 eV, against a bar of 0.40 and 1.50 for predicting no change, once two partly finished cases are counted", "least_change_taken_as_resolved": "0.45 eV"}}, "failed": {"a barrier's change between two contacts on one III–V crystal": "an error in a change of 0.22 eV, against a bar of 0.40 and 0.17 for predicting no change", "a barrier's change between two nitrides or other such compounds on Si or Ge": "an error in a change of 0.36 eV, against a bar of 0.40 and 0.26 for predicting no change"}}, "notes": ["every interface is clean and at 0 K; the search lets the outer 3 to 4 Å of each crystal mix, which for a reactive metal can take up most or all of the contact, as that may be only 11 Å thick", "the search is short and can miss the lowest arrangement, and the barriers have no image lowering or band bending", "the k-mesh is shifted to leave out the zone's centre, so states at a band's very edge aren't sampled; a negative barrier means that the Fermi level lies in the band, and its size is rough", "VASP supplied the band edges' small steps from the k-mesh to the true extrema, and the spin–orbit shift", "the two mixed elements' chemical potentials differ as the energies of formation of AlSb and GaSb do, or as nearly as the contact allows", "AlGaSb₂ is an ordered crystal, which stands for the alloy with equal parts", "a parent compound's calculated gap is 0.2 to 0.4 eV too narrow, so this crystal's is probably narrower than the real alloy's"], "caution": "Some of these results are doubtful; see the notes after them.", "electron_barrier_eV": 0.02, "hole_barrier_eV": 0.83, "hse06_band_gap_eV": 0.85, "interface_energy_J_per_m2": -0.57, "interface_energy_with_no_reservoir_J_per_m2": 0.47, "values_are": "means over the cells", "cells_without_a_result": 0, "barrier_standard_error_eV": 0.41, "barrier_standard_error_is": "from the difference between a cell's two interfaces", "chemical_potentials_against_the_elements_eV": {"Al": -0.3, "Ga": -0.23, "Sb": -0.23, "La": -1.06, "Si": -0.53}, "cells": [{"contact_face": "(001)", "contact_strains_percent": [-0.4, -0.4], "area_angstrom2": 38.0, "formula": "Al8Ga8La12Sb19Si16", "electron_barrier_eV": 0.02, "hole_barrier_eV": 0.83, "interface_energy_J_per_m2": -0.57, "rough_electron_barriers_at_the_semiconductors_upper_and_lower_faces_from_the_field_in_its_middle_eV": [-0.39, 0.42], "k_mesh": [4, 4, 1], "largest_force_eV_per_angstrom": 0.04, "relaxation_settled": true, "thickest_mixed_layer_angstrom": 1.1, "contact_atoms": 28, "contact_atoms_over_3.6_angstrom_from_the_semiconductors": 21, "structure_from_the_learned_potential": {"lattice_angstrom": [[4.358, 4.358, 0.0], [-4.358, 4.358, 0.0], [2.569, -0.019, 44.566]], "species": ["Si", "Si", "Si", "Si", "La", "La", "Sb", "Sb", "Sb", "Al", "Al", "Sb", "Sb", "Ga", "Ga", "Sb", "Sb", "Al", "Al", "Sb", "Sb", "Ga", "Ga", "Sb", "Sb", "Al", "Al", "Sb", "Sb", "Ga", "Ga", "Sb", "Sb", "Al", "Al", "Sb", "Sb", "Ga", "Ga", "La", "La", "Sb", "Sb", "La", "La", "Si", "Si", "Si", "Si", "La", "La", "Si", "Si", "Si", "Si", "La", "La", "Si", "Si", "Si", "Si", "La", "La"], "cartesian_positions_angstrom": [[-2.105, 4.364, -17.18], [2.1, 4.366, -17.179], [-0.001, 8.722, -16.176], [-0.0, 4.365, -15.95], [-2.172, 6.548, -14.846], [2.184, 6.544, -14.845], [-4.35, 4.372, -13.606], [1.469, 4.364, -12.264], [-1.47, 4.364, -12.258], [-2.177, 6.546, -10.776], [2.18, 6.541, -10.775], [0.002, 2.098, -9.234], [0.002, 6.623, -9.232], [-0.001, 0.003, -7.638], [-0.001, 4.359, -7.748], [2.179, 4.358, -6.152], [-2.179, 4.358, -6.152], [2.179, 2.179, -4.608], [2.179, 6.537, -4.608], [0.0, 6.537, -3.064], [0.0, 2.179, -3.064], [0.0, 0.0, -1.532], [0.0, 4.358, -1.532], [2.179, 4.358, 0.0], [-2.179, 4.358, 0.0], [2.179, 2.179, 1.544], [2.179, 6.537, 1.544], [0.0, 6.537, 3.088], [0.0, 2.179, 3.088], [0.0, 0.0, 4.62], [0.0, 4.358, 4.62], [2.179, 4.358, 6.152], [-2.179, 4.358, 6.152], [2.085, 2.18, 7.666], [2.085, 6.538, 7.666], [-0.07, 6.521, 9.273], [-0.07, 2.162, 9.273], [-3.355, 4.34, 10.516], [1.003, 4.34, 10.516], [-1.87, 6.518, 12.07], [-1.87, 2.16, 12.071], [0.228, 4.338, 13.277], [-4.13, 4.338, 13.277], [0.38, 2.161, 15.87], [0.38, 6.52, 15.87], [-1.797, 4.336, 16.952], [2.561, 4.337, 16.952], [-1.796, 6.518, 18.129], [-1.796, 2.16, 18.129], [-3.978, 4.339, 19.297], [0.38, 4.339, 19.297], [-1.796, 6.516, 20.486], [-1.796, 2.158, 20.486], [0.382, 2.162, 21.587], [0.382, 6.52, 21.587], [2.566, 4.34, 22.757], [-1.792, 4.34, 22.763], [0.387, 2.16, 23.929], [0.387, 6.518, 23.929], [0.378, 4.34, 25.035], [-3.954, 4.34, 25.035], [-1.792, 2.155, 26.214], [-1.792, 6.534, 26.212]]}, "structure_relaxed_in_r2scan": {"lattice_angstrom": [[4.358, 4.358, 0.0], [-4.358, 4.358, 0.0], [2.565, -0.021, 44.492]], "species": ["Si", "Si", "Si", "Si", "La", "La", "Sb", "Sb", "Sb", "Al", "Al", "Sb", "Sb", "Ga", "Ga", "Sb", "Sb", "Al", "Al", "Sb", "Sb", "Ga", "Ga", "Sb", "Sb", "Al", "Al", "Sb", "Sb", "Ga", "Ga", "Sb", "Sb", "Al", "Al", "Sb", "Sb", "Ga", "Ga", "La", "La", "Sb", "Sb", "La", "La", "Si", "Si", "Si", "Si", "La", "La", "Si", "Si", "Si", "Si", "La", "La", "Si", "Si", "Si", "Si", "La", "La"], "cartesian_positions_angstrom": [[-2.108, 4.364, -17.158], [2.109, 4.365, -17.157], [0.001, 8.72, -16.128], [0.001, 4.362, -15.915], [-2.179, 6.543, -14.793], [2.178, 6.542, -14.793], [-4.358, 4.365, -13.597], [1.432, 4.361, -12.211], [-1.431, 4.361, -12.211], [-2.179, 6.54, -10.753], [2.179, 6.541, -10.753], [0.0, 2.106, -9.206], [0.0, 6.614, -9.206], [-0.0, 0.002, -7.635], [-0.0, 4.36, -7.739], [2.179, 4.358, -6.152], [-2.179, 4.358, -6.152], [2.179, 2.179, -4.608], [2.179, 6.537, -4.608], [0.0, 6.537, -3.064], [0.0, 2.179, -3.064], [0.0, 0.0, -1.532], [0.0, 4.358, -1.532], [2.179, 4.358, 0.0], [-2.179, 4.358, 0.0], [2.179, 2.179, 1.544], [2.179, 6.537, 1.544], [0.0, 6.537, 3.088], [0.0, 2.179, 3.088], [0.0, 0.0, 4.62], [0.0, 4.358, 4.62], [2.179, 4.358, 6.152], [-2.179, 4.358, 6.152], [2.074, 2.178, 7.684], [2.074, 6.537, 7.684], [-0.084, 6.531, 9.253], [-0.084, 2.172, 9.253], [-3.303, 4.351, 10.387], [1.055, 4.351, 10.386], [-1.886, 6.529, 12.022], [-1.886, 2.171, 12.022], [0.214, 4.349, 13.164], [-4.145, 4.349, 13.164], [0.386, 2.166, 15.837], [0.386, 6.522, 15.837], [-1.795, 4.342, 16.837], [2.564, 4.343, 16.836], [-1.79, 6.514, 18.068], [-1.79, 2.171, 18.068], [-3.962, 4.343, 19.238], [0.38, 4.343, 19.238], [-1.79, 6.53, 20.412], [-1.79, 2.155, 20.412], [0.389, 2.165, 21.569], [0.389, 6.521, 21.569], [2.568, 4.342, 22.756], [-1.791, 4.342, 22.728], [0.387, 2.163, 23.865], [0.387, 6.521, 23.864], [0.347, 4.342, 25.038], [-3.926, 4.342, 25.038], [-1.792, 2.154, 26.154], [-1.792, 6.53, 26.154]]}}], "notes_on_the_results": {"notes": ["in cell 1 the two interfaces together are rich in the semiconductor's anions, as the search could choose among a face's endings and add atoms; a real contact with fewer to draw on could have another barrier", "at electron barriers under 0.15 eV the Fermi level is inside r²SCAN's own conduction band, whose electrons may hold the barrier up", "a negative interface energy may mean that the two crystals gain by reacting, or may come from where a free chemical potential was put in its range. The barrier is that of the arrangements found, and another search could give a different one", "the search could add or remove atoms at the chemical potentials given, as if from a reservoir, and the interface energy includes what that gained; had the two crystals been their only source, with pure elements left over or the alloy's proportions shifted, the same cells would give 0.47 J/m², or less if those elements reacted in turn", "along (001) this ordered alloy is a stack of pure planes, and the search tried only three of each face's four endings, so which parent compound's layer meets the contact, and a surplus of up to a plane, may come from that limit or from only a slight preference"]}, "run_times": ["structure search with the learned potential PET-MAD (63 atoms): 268 s on 16 vCPUs (Intel Xeon).", "r²SCAN relaxation in our DFT code (63 atoms): 78 s on 16 vCPUs (AMD EPYC).", "r²SCAN single point in our DFT code (63 atoms): 133 s on 16 vCPUs (AMD EPYC)."]}